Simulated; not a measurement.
{"formula": "Rh(SH)S", "space_group": "R3m", "property": "refractive index and optical absorption", "method": {"name": "r²SCAN+rVV10 by independent particles, moved to HSE06's gap, without excitons, local fields, phonons or spin–orbit coupling", "program": "dft", "known_error": "In our tests on 54 crystals with direct gaps over 1.2 eV, it missed the refractive index measured below the gap by 3% on average, while Abbe numbers were about a quarter too high, and absorption near the edge was often only half the measured."}, "notes": ["Local fields would lower the index and the absorption most for light polarised perpendicular to its layers. In our tests on four layered semiconductors, that index less the one within the layers was 0.2 to 0.6 too high, so a large birefringence may be half the real one, and a small one many times too small or of the wrong sign.", "The onsets share the error of HSE06's gap. In our tests on 13 compounds of Ru, Rh or Os without moments, to which it gave under 2.3 eV, HSE06's gap was always wider than the measured one, by 0.35 eV on average.", "Coordinates of k are in the reciprocal axes of the conventional cell.", "The remaining notes are on the crystal's structure and ground state.", "The gap in r²SCAN+rVV10 is typically 20 to 30% too narrow, by our tests."], "values": {"refractive_index_at_long_wavelengths": 2.9, "electronic_permittivity": 8.41, "refractive_index_at_589_nm": 3.29, "refractive_index_at_589_nm_by_polarisation": {"across c": 3.35, "along c": 3.15}, "birefringence_at_long_wavelengths": 0.189, "birefringence_at_589_nm": 0.195, "abbe_number": null, "onset_of_direct_absorption_at_1_per_μm_eV": 2.43, "onset_above_band_gap_eV": 0.21, "onset_of_direct_absorption_at_10_per_μm_eV": 2.74, "direct_absorption_at_589_nm_per_μm": 0, "efficiency_of_an_ideal_solar_cell_0.5_μm_thick_by_direct_absorption_percent": 12.4}, "structure": {"cell": {"a": 3.575, "c": 17.444}, "sites": [["Rh", "3a", 0, 0, 0], ["H", "3a", 0, 0, 0.4769], ["S", "3a", 0, 0, 0.3964], ["S", "3a", 0, 0, 0.597]], "relaxed_in": "r²SCAN+rVV10", "starting_structure": "a calculated one from the Alexandria database"}, "ground_state": {"method": "r²SCAN+rVV10", "program": "dft", "energy_above_hull_meV_per_atom": 56, "magnetic_order": "none"}, "notes_on_the_results": {"notes": ["Every transition is moved up by 0.98 eV, which makes the least direct gap 2.43 eV, as in HSE06. The band gap in HSE06 is 2.22 eV, and without phonons nothing is absorbed between the two.", "The transition across r²SCAN+rVV10's least direct gap, at a point near k = (0, 0.24, 0.95), is weak: its Kane energy 2|p|²/m is 0.54 eV, as a mean over polarisations (0.21 across c and 1.2 along c). The first transition at that point whose mean Kane energy is 1 eV or more lies 1.29 eV higher.", "The polarisations' onsets lie close together: their spread, from where one reaches 1 per μm to where all do, is 0.03 eV.", "Up to 9 eV, the mean ε₂, smoothed by 0.1 eV, has peaks of 13 at 4.0 eV and 8.7 at 5.8 eV.", "The mean index rises by 0.5391 from 656 to 486 nm, for an Abbe number of 4.2, which doesn't count, since the crystal absorbs at or near those wavelengths.", "Sunlight (AM1.5G) offers 10.3 mA/cm² above the band gap of 2.22 eV, of which a film 500 nm thick on a mirror, with no reflection at its front, absorbs 7.1 by direct transitions. With only the radiative loss of a perfect absorber with that gap, a film's efficiency would be 12.4%."]}, "run_times": {"this_property": ["HSE06 single point with band energies (4 atoms, 256 k-points, bands at 5 k-points): 26 s on 16 vCPUs (Intel Xeon).", "r²SCAN+rVV10 single point with independent-particle optics (4 atoms, 256 k-points, 34 bands, k·p interpolation between the k-points): 17 s on 4 vCPUs (Intel Xeon).", "r²SCAN+rVV10 single point with independent-particle optics (4 atoms, 256 k-points, 1 k-point for the optics, 12 empty bands): 15 s on 4 vCPUs (Intel Xeon).", "Together these used 9.1 vCPU-minutes."]}}